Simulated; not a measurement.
{"formula": "RbHg5Br11", "space_group": "C2/m", "property": "refractive index and optical absorption", "method": {"name": "r²SCAN+rVV10 by independent particles, moved to HSE06's gap, without excitons, local fields, phonons or spin–orbit coupling", "program": "dft", "known_error": "In our tests on 54 crystals with direct gaps over 1.2 eV, it missed the refractive index measured below the gap by 3% on average, while Abbe numbers were about a quarter too high, and absorption near the edge was often only half the measured."}, "notes": ["Local fields would lower the index and the absorption most for light polarised perpendicular to its layers. In our tests on four layered semiconductors, that index less the one within the layers was 0.2 to 0.6 too high, so a large birefringence may be half the real one, and a small one many times too small or of the wrong sign. If p, d or f levels of Hg form a band edge, spin–orbit coupling mixes them, which can brighten a weak or forbidden transition, though not one that parity forbids, and can shrink the spread between polarisations.", "The onsets share the error of HSE06's gap. In our tests on 150 semiconductors to which it gave 1 to 4 eV, HSE06 missed the measured gap by 0.3 eV on average, and was up to about 1 eV too narrow in ionic ones.", "The remaining notes are on the crystal's structure and ground state.", "The gap of a halide in r²SCAN+rVV10 is typically 25 to 35% too narrow, by our tests."], "caution": "Some of these results are doubtful; see the notes after them.", "structure": {"cell": {"a": 12.069, "b": 14.843, "c": 6.799, "beta": 118.24}, "sites": [["Rb", "2a", 0, 0, 0], ["Hg", "2b", 0, 0.5, 0], ["Hg", "8j", 0.1855, 0.1668, 0.6836], ["Br", "2c", 0, 0, 0.5], ["Br", "4i", 0.3526, 0, 0.5971], ["Br", "8j", 0.0757, 0.2214, 0.2935], ["Br", "8j", 0.2037, 0.3768, 0.9198]], "relaxed_in": "r²SCAN+rVV10", "starting_structure": "a calculated one from the Alexandria database"}, "values": {"refractive_index_at_long_wavelengths": 2.04, "electronic_permittivity": 4.17, "refractive_index_at_589_nm": 2.12, "refractive_index_at_589_nm_by_polarisation": {"at 4° from a": 1.98, "along b": 2.0, "nearly perpendicular to the ab plane": 2.36}, "birefringence_at_long_wavelengths": 0.337, "birefringence_at_589_nm": 0.378, "abbe_number": 18, "onset_of_direct_absorption_at_1_per_μm_eV": 3.52, "onset_above_band_gap_eV": 0.32, "onset_of_direct_absorption_at_10_per_μm_eV": 4.14, "direct_absorption_at_589_nm_per_μm": 0, "efficiency_of_an_ideal_solar_cell_0.5_μm_thick_by_direct_absorption_percent": 1.3}, "ground_state": {"method": "r²SCAN+rVV10", "program": "dft", "energy_above_hull_meV_per_atom": 1, "magnetic_order": "none"}, "notes_on_the_results": {"notes": ["Every transition is moved up by 0.77 eV, which makes the least direct gap 3.36 eV, as in HSE06. The band gap in HSE06 is 3.20 eV, and without phonons nothing is absorbed between the two.", "The transition across r²SCAN+rVV10's least direct gap, at Γ, is weak: its Kane energy 2|p|²/m is 0.79 eV, as a mean over polarisations. The first transition at that point whose mean Kane energy is 1 eV or more lies 0.83 eV higher.", "Some polarisation reaches 1 per μm at 3.38 eV, and at 3.86 eV all of them do, a spread of 0.48 eV. The first polarisation lies along b and the last at 45° from c, 90° apart.", "Up to 10 eV, the mean ε₂, smoothed by 0.1 eV, has peaks of 6.0 at 5.9 eV and 7.0 at 7.2 eV.", "Spin–orbit coupling, which is left out, narrows the least direct gap by 0.07 eV, and may move the onsets by as much."]}, "run_times": {"this_property": ["HSE06 single point with band energies (17 atoms, 24 k-points, bands at 4 k-points): 21 s on 32 vCPUs (Intel Xeon).", "r²SCAN+rVV10 single point with independent-particle optics (17 atoms, 36 k-points, 186 bands, k·p interpolation between the k-points): 3.8 min on 4 vCPUs (Intel Xeon).", "r²SCAN+rVV10 single point with independent-particle optics (17 atoms, 36 k-points, 1 k-point for the optics, 39 empty bands): 21 s on 16 vCPUs (Intel Xeon).", "Together these used 32 vCPU-minutes."]}}